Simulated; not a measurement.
{"formula": "C14H13IN2O5", "space_group": "Cc", "property": "refractive index and optical absorption", "method": {"name": "r²SCAN+rVV10 by independent particles, moved to HSE06's gap, without excitons, local fields, phonons or spin–orbit coupling", "program": "dft", "known_error": "In our tests on three crystals of molecules or rare-gas atoms the refractive index was 6 to 9% too high, partly because their relaxed cells are denser than the measured ones."}, "notes": ["Local fields, which are strong in a molecule or a molecular ion, would lower the index most along its bonds, and can halve the birefringence, though they hardly changed a carbonate's. If p, d or f levels of I form a band edge, spin–orbit coupling mixes them, which can brighten a weak or forbidden transition, though not one that parity forbids, and can shrink the spread between polarisations.", "The onsets rest on HSE06's gap, which is too narrow in such crystals, and leave out excitons, which lower a real edge and so take back much of that error, or reverse it. In our two tests, that gap lay 0.3 and 0.4 eV above the measured edge of absorption.", "Coordinates of k are in the reciprocal axes of the conventional cell.", "The remaining notes are on the crystal's structure and ground state.", "In a crystal of molecules, the gap in r²SCAN+rVV10 was typically 35 to 45% narrower than by G₀W₀ in our tests."], "caution": "Some of these results are doubtful; see the notes after them.", "values": {"refractive_index_at_long_wavelengths": 1.78, "electronic_permittivity": 3.16, "refractive_index_at_589_nm": 1.82, "refractive_index_at_589_nm_by_polarisation": {"at 7° from c": 1.69, "along b": 1.87, "nearly perpendicular to the bc plane": 1.9}, "birefringence_at_long_wavelengths": 0.187, "birefringence_at_589_nm": 0.21, "abbe_number": 23, "onset_of_direct_absorption_at_1_per_μm_eV": 4.05, "onset_above_band_gap_eV": 0.03, "onset_of_direct_absorption_at_10_per_μm_eV": 4.48, "direct_absorption_at_589_nm_per_μm": 0, "efficiency_of_an_ideal_solar_cell_0.5_μm_thick_by_direct_absorption_percent": 0.0}, "structure": {"cell": {"a": 22.626, "b": 9.574, "c": 6.869, "beta": 107.86}, "sites": [["C", "4a", 0, 0.0538, 0], ["C", "4a", 0.0191, 0.174, 0.5138], ["C", "4a", 0.1332, 0.1444, 0.5563], ["C", "4a", 0.1424, 0.2233, 0.3981], ["C", "4a", 0.1674, 0.3604, 0.0767], ["C", "4a", 0.1817, 0.098, 0.7212], ["C", "4a", 0.2032, 0.2508, 0.402], ["C", "4a", 0.242, 0.1306, 0.7249], ["C", "4a", 0.253, 0.2048, 0.5663], ["C", "4a", 0.3131, 0.4424, 0.0226], ["C", "4a", 0.392, 0.1489, 0.3706], ["C", "4a", 0.4063, 0.3807, 0.964], ["C", "4a", 0.4707, 0.4214, 0.9874], ["C", "4a", 0.4771, 0.3004, 0.4836], ["H", "4a", 0.1028, 0.253, 0.2704], ["H", "4a", 0.1398, 0.4412, 0.1203], ["H", "4a", 0.1376, 0.2719, 0.0096], ["H", "4a", 0.1724, 0.038, 0.8419], ["H", "4a", 0.1884, 0.4025, -0.0338], ["H", "4a", 0.2811, 0.0981, 0.8529], ["H", "4a", 0.3001, 0.2276, 0.5692], ["H", "4a", 0.287, 0.4046, 0.8713], ["H", "4a", 0.2927, 0.4623, 0.5584], ["H", "4a", 0.3143, 0.3625, 0.1363], ["H", "4a", 0.3427, 0.1596, 0.2915], ["H", "4a", 0.4, 0.1076, 0.5245], ["H", "4a", 0.4139, 0.0818, 0.2846], ["O", "4a", 0.0109, 0.298, 0.0535], ["O", "4a", 0.2179, 0.3176, 0.249], ["O", "4a", 0.3752, 0.4794, 0.0293], ["O", "4a", 0.3842, 0.2683, 0.8975], ["O", "4a", 0.417, 0.2883, 0.3826], ["N", "4a", 0.0607, 0.0398, 0.0279], ["N", "4a", 0.0715, 0.0984, 0.5373], ["I", "4a", 0.0198, 0.3879, 0.548]], "relaxed_in": "r²SCAN+rVV10", "starting_structure": "a measured one from the Crystallography Open Database"}, "ground_state": {"method": "r²SCAN+rVV10", "program": "dft", "energy_above_hull_meV_per_atom": 311, "magnetic_order": "none"}, "notes_on_the_results": {"notes": ["Every transition is moved up by 0.84 eV, which makes the least direct gap 4.04 eV, as in HSE06. That is also its band gap, to within 0.02 eV.", "The transition across r²SCAN+rVV10's least direct gap, at the zone-boundary point k = (0.5, 0.5, 0), is weak: its Kane energy 2|p|²/m is 0.12 eV, as a mean over polarisations. That is summed over the 2 transitions within about 0.03 eV of the lowest. The first transition at that point whose mean Kane energy is 1 eV or more lies 1.34 eV higher.", "Some polarisation reaches 1 per μm at 4.04 eV, and at 4.33 eV all of them do, a spread of 0.29 eV. The first polarisation lies along b and the last at 4° from c, 90° apart.", "Up to 11 eV, the mean ε₂, smoothed by 0.1 eV, has peaks of 2.1 at 4.7 eV, 3.1 at 6.0 eV, 1.6 at 8.7 eV and 2.1 at 9.7 eV.", "Spin–orbit coupling, which is left out, narrows the least direct gap by 0.06 eV, and may move the onsets by as much.", "The remaining notes are on the crystal's structure and ground state.", "Its volume ends 8% smaller than in the measured structure from which it began. The calculation leaves out thermal and zero-point expansion."]}, "run_times": {"this_property": ["HSE06 single point with band energies (70 atoms, 9 k-points, bands at 5 k-points): 33 s on 16 vCPUs (AMD EPYC).", "r²SCAN+rVV10 single point with independent-particle optics (70 atoms, 24 k-points, 12-point k-mesh for the optics, 296 bands, k·p interpolation between the k-points): 76 s on 16 vCPUs (Intel Xeon).", "r²SCAN+rVV10 single point with independent-particle optics (70 atoms, 24 k-points, 1 k-point for the optics, 98 empty bands): 75 s on 16 vCPUs (Intel Xeon).", "Together these used 49 vCPU-minutes."]}}